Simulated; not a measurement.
{"formula": "Cu2MnF8", "space_group": "Fmm2", "property": "Bader charges", "method": {"name": "r²SCAN+U (U = 3 eV on Cu and 1.7 eV on Mn), with Bader's analysis of the density", "program": "our DFT code", "known_error": "In our tests on over 100 crystals, our DFT code's and VASP's mean charges of an element differed by 0.01 e in the median, and by about 0.3 e at most, in perchlorates, where our DFT code's match a calculation with all the electrons."}, "notes": ["Sites are numbered by element in the order of the structure's list, and are given only where an element's atoms differ by 0.05 e or more.", "A Bader charge is not an oxidation state: in a salt it's usually smaller, and in an alloy it also counts how the atoms share the space.", "Our own script averages the atoms' charges, and gives any maximum of the density on a bond between two like atoms of a non-metal or metalloid to those atoms.", "The remaining notes are on the crystal's structure and ground state.", "In our tests on five chlorides and bromides, the gap in r²SCAN with a U was up to 1.5 eV too narrow. We have tested no fluoride, whose gap may be several eV too narrow.", "r²SCAN+U can choose the wrong magnetic order, or give one to a crystal that really has none.", "Where Cu is beyond divalent, the gap and the moments can be false: r²SCAN with a U gave both to LaCuO₃, whose films are paramagnetic metals (Wang et al., arXiv:2504.07369, 2025).", "With a U, an order of the d orbitals can distort a crystal far more than it really does."], "caution": "The crystal's structure or ground state is in some doubt; see the notes after the results.", "structure": {"cell": {"a": 6.288, "b": 6.61, "c": 11.518}, "sites": [["Cu", "4a", 0, 0, 0], ["Cu", "4a", 0, 0, 0.3558], ["Mn", "4a", 0, 0, 0.6399], ["F", "8c", 0, 0.2269, 0.8801], ["F", "8c", 0, 0.2283, 0.1302], ["F", "8d", 0.198, 0, 0.5134], ["F", "8d", 0.2152, 0, 0.7386]], "relaxed_in": "r²SCAN+U (U = 3 eV on Cu and 1.7 eV on Mn)", "starting_structure": "a calculated one from the Open Quantum Materials Database"}, "values": {"mean_charges_e": {"Cu": 1.51, "Mn": 2.28, "F": -0.66}, "charges_of_unlike_sites_e": {"F1": -0.72, "F2": -0.64, "F3": -0.69, "F4": -0.6}, "mean_basin_volumes_Å3": {"Cu": 9.1, "Mn": 6.3, "F": 11.9}}, "ground_state": {"method": "r²SCAN+U", "program": "our DFT code", "energy_above_hull_meV_per_atom": 99, "magnetic_order": "antiferromagnetic", "kind_of_order_is_decided_in_this_method": false}, "notes_on_the_results": {"notes": ["The remaining notes are on the crystal's structure and ground state.", "The crystal's relaxation began in space group I-4 with 11 atoms in the primitive cell, and didn't keep that symmetry.", "The magnetic order is undecided, since the states that were compared may fill their orbitals differently.", "Against the structure on which the magnetic orders were first compared, the lowest one's relaxation strains the crystal by up to 2.6% and shifts atoms by up to 0.50 Å."]}, "run_times": {"this_property": ["Our DFT code, r²SCAN+U single point with Bader charges (22 atoms, 180 k-points, spin-polarised): 63 s on 16 vCPUs (AMD EPYC)."]}}